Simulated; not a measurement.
{"formula": "SrMg2PtAu", "space_group": "I4mm", "property": "plasma frequency and Fermi velocity", "method": {"name": "r²SCAN", "program": "The DFT code and BoltzTraP2 26.3.1", "known_error": "In our tests on 28 metals, its plasma frequencies missed the measured ones by 13% in the median and were mostly too high, most of all in the magnets Fe and FeSn, at 1.7 and 2.6 times the measured."}, "notes": ["BoltzTraP2 interpolated the bands from 180 irreducible k-points. The sums over the Fermi surface are at 300 K, without spin–orbit coupling. The plasma frequency is Drude's, unscreened. All electrons are taken to have one mean free path λ, which isn't calculated. Correlations that make electrons heavier are left out."], "structure": {"cell": {"a": 4.319, "c": 12.112}, "sites": [["Sr", "2a", 0, 0, 0], ["Mg", "4b", 0, 0.5, 0.2403], ["Pt", "2a", 0, 0, 0.6106], ["Au", "2a", 0, 0, 0.3845]], "relaxed_in": "r²SCAN", "starting_structure": "a calculated one from the Open Quantum Materials Database"}, "values": {"plasma_frequency_eV": 5.43, "rms_fermi_velocity_1e5_m_per_s": 8.08, "resistivity_times_mean_free_path_1e-16_ohm_m2": 14.7, "lowest_plasma_frequency_eV": 4.88, "highest_plasma_frequency_eV": 6.38, "resistivity_times_mean_free_path_along_best_axis_1e-16_ohm_m2": 11.5, "resistivity_times_mean_free_path_along_worst_axis_1e-16_ohm_m2": 17.2}, "ground_state": {"method": "r²SCAN", "program": "dft", "energy_above_hull_meV_per_atom": 10, "magnetic_order": "none"}, "notes_on_the_results": {"notes": ["The plasma frequency is 4.88 eV in the ab plane and 6.38 along c, with a root mean square of 5.43. On their own k-mesh, these sums have 0.39 states per eV and atom at the Fermi level.", "The resistivity times λ is 17.2 × 10⁻¹⁶ Ω m² in the ab plane and 11.5 along c, with a harmonic mean of 14.7."]}, "run_times": {"this_property": ["r²SCAN single point with band energies, 3 runs (5 atoms, 400 k-points): from 12 s (bands at 87 k-points) to 23 s (bands at 320 k-points) on 4 vCPUs (AMD EPYC), summing to 57 s.", "BoltzTraP2, band interpolation and Boltzmann transport, 2 runs (5 atoms, 5 bands): 7 s (87 irreducible k-points) and 7 s (180 irreducible k-points) on 4 vCPUs (AMD EPYC).", "Together these used 4.7 vCPU-minutes."]}}